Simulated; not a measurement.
{"formula": "Ti2Rh5P", "space_group": "Pbam", "property": "optical response and colour of a metal", "method": {"name": "r²SCAN", "program": "dft", "known_error": "In our tests on 21 metals, its reflectance near 633 nm missed the measured one by 4 percentage points in the median, but by 19 to 28 in copper, TiN and AuAl₂, and in an earlier test by 38 in VN."}, "notes": ["The spectrum is that of independent particles, without local fields or spin–orbit coupling. The free electrons' damping isn't calculated, but taken as 0.1 eV. The transitions between bands are smeared by 0.1 eV, and their lifetimes, which would smooth peaks and dips, are left out.", "A reflectance is a flat surface's at normal incidence, and the colour is that of its mirror reflection in daylight. They and ε are means over polarisations. The film is free-standing and has that mean ε, and the sunlight is AM1.5G. The sphere is far smaller than the wavelength, and a value for a range is a mean over photon energy."], "caution": "Some of these results are doubtful; see the notes after them.", "structure": {"cell": {"a": 5.399, "b": 10.388, "c": 3.887}, "sites": [["Ti", "4g", 0.1672, 0.1433, 0], ["Rh", "2b", 0, 0, 0.5], ["Rh", "4g", 0.1809, 0.3982, 0], ["Rh", "4h", 0.0797, 0.7367, 0.5], ["P", "2d", 0, 0.5, 0.5]], "relaxed_in": "r²SCAN", "starting_structure": "a guess, made by putting other elements into another crystal's structure, and relaxing or resizing it with learned potentials"}, "values": {"unscreened_plasma_energy_of_free_electrons_eV": null, "polarisation_of_plasmon_and_onset": "none, as they are those of the mean ε", "lowest_plasmon_eV": null, "interband_onset_eV": null, "reflectance_percent": {"450 nm": 60, "550 nm": 55, "633 nm": 54, "650 nm": 54}, "permittivity_at_633_nm": {"ε1": 17, "ε2": 28}, "interband_ε2": {"0.5 eV": 60, "0.75 eV": 49, "1 eV": 34, "1.25 eV": 32, "1.5 eV": 31, "2 eV": 28, "3 eV": 35, "5 eV": 10}, "colour_CIELAB": {"L*": 79, "a*": 1, "b*": -4, "C*": 4}, "sunlight_absorbed_by_an_opaque_piece_percent": 43, "daylight_through_a_10_nm_film_percent": 14, "width_of_hyperbolic_range_eV": 0.0, "absorption_of_a_small_sphere_in_water_um2_per_um3": {"400 to 700 nm": 6.4, "700 to 1350 nm": 3.0}, "mean_interband_ε2_from_800_to_2500_nm": 40}, "ground_state": {"method": "r²SCAN", "program": "dft", "energy_above_hull_meV_per_atom": 0, "magnetic_order": "none"}, "notes_on_the_results": {"notes": ["In this method it is a semimetal, whose few free carriers depend on how the Fermi level is smeared. Their plasma energy comes out about 1.1 eV (0.9 along a, 1.2 along b and 1.1 along c), which is too rough to count as a value, and the plasmon gets none either.", "Up to 8 eV, the mean ε₂ of the transitions between bands has local peaks of 62 at 0.6 eV and 37 at 2.8 eV. It is already over 1 at 0.3 eV, the lowest energy that is looked at, so no onset is given.", "At 633 nm, depending on the polarisation, it reflects 55% along a, 55% along b and 53% along c, a contrast of 2 points.", "The absorption of a small sphere of it in water has no strong, clear peak between 0.5 and 5 eV, but rises to 48 μm² per μm³ by 5 eV. The sphere's plasmon needs ε₁ near −3.5 and a small ε₂.", "From 2.93 eV to 3.15 eV, ε₁ is negative for one polarisation and positive for another. But to count as hyperbolic it has to be larger in size than ε₂ in both, and no such range is 0.05 eV wide. Within that stretch it comes nearest at 3.04 eV, where ε is 0.53 + 32i along a, 4.0 + 36i along b and −3.7 + 35i along c."]}, "run_times": {"this_property": ["r²SCAN single point with independent-particle optics (16 atoms, 288 k-points, 144-point k-mesh for the optics, 254 bands, k·p interpolation between the k-points): 5.5 min on 4 vCPUs (AMD EPYC)."]}}